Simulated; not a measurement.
{"material": "amorphous Zn₅₁Ge₃₀W₁₉ oxide", "nominal_atomic_percent": {"Ge": 11.19, "O": 62.69, "W": 7.09, "Zn": 19.03}, "how_its_cells_were_made": "The learned potential PET-MAD-S 1.6 cooled 6 melts of about 99 atoms (starting temperature 3000 to 3400 K) at 65 to 75 K/ps, with its pressure corrected to DFT's, to 45% of their starting temperature, and then to 300 K in a few ps. VASP, in r²SCAN+rVV10 without spin, then relaxed each glass's atoms and volume at 0 K. Springs kept the hot anions from pairing. So fast a quench leaves more disorder than a real glass has, and the composition may really crystallise or unmix.", "cell": "Number 3 of 6. One cell's values scatter about the glass's.", "atoms_in_the_cell": {"Ge": 11, "O": 62, "W": 7, "Zn": 19}, "structure": {"method": "A learned potential's quench, last relaxed in r²SCAN+rVV10 by our DFT code.", "cubic_cell_side_angstrom": 10.836, "positions_angstrom": {"Ge": [[10.63, 5.37, 0.69], [5.71, 6.47, 1.22], [2.87, 9.89, 6.54], [6.55, 3.36, 7.39], [4.03, 5.16, 3.37], [0.28, 0.66, 3.1], [0.33, 8.34, 1.82], [10.16, 3.51, 3.36], [7.78, 8.62, 6.22], [1.57, 4.72, 5.22], [10.3, 7.58, 4.88]], "O": [[4.88, 3.36, 6.82], [0.39, 1.25, 0.01], [2.67, 3.28, 5.38], [10.4, 8.7, 3.45], [8.38, 7.66, 9.63], [7.11, 9.89, 7.17], [3.59, 1.41, 3.56], [5.96, 2.83, 10.82], [9.05, 0.75, 5.8], [1.66, 4.95, 7.0], [9.76, 5.74, 7.58], [4.25, 5.43, 1.6], [0.53, 2.37, 2.82], [2.37, 8.3, 7.59], [7.56, 9.06, 1.53], [4.82, 9.58, 3.06], [9.31, 5.26, 10.33], [5.93, 1.64, 5.05], [0.29, 2.42, 6.63], [3.69, 0.75, 6.17], [8.71, 2.59, 0.36], [2.0, 7.87, 2.08], [4.34, 6.25, 7.37], [8.48, 0.19, 10.17], [0.65, 0.36, 4.8], [2.52, 9.71, 10.26], [4.88, 3.8, 3.97], [9.64, 4.57, 2.06], [10.58, 8.34, 8.43], [10.17, 6.86, 1.65], [5.07, 8.08, 1.03], [1.52, 10.58, 2.29], [7.73, 3.74, 6.14], [3.58, 3.97, 9.53], [5.18, 10.68, 0.26], [7.31, 7.05, 6.85], [1.27, 4.52, 0.82], [2.28, 5.21, 3.65], [6.68, 6.47, 2.69], [7.26, 8.87, 4.53], [9.47, 0.31, 2.62], [9.01, 6.44, 4.53], [1.37, 10.6, 7.26], [10.63, 9.27, 0.48], [2.7, 9.26, 4.93], [5.59, 8.09, 9.04], [3.28, 6.92, 9.9], [9.57, 8.73, 6.01], [10.06, 3.04, 8.98], [8.6, 2.79, 3.57], [10.03, 0.54, 8.28], [10.74, 4.27, 4.83], [3.25, 1.89, 0.67], [6.7, 0.61, 2.39], [6.84, 1.68, 7.84], [0.53, 6.55, 10.11], [4.32, 1.27, 8.9], [0.99, 6.82, 5.14], [6.91, 4.56, 8.59], [4.4, 9.45, 7.35], [6.55, 5.8, 10.75], [4.29, 6.74, 4.14]], "W": [[5.93, 10.0, 1.66], [10.71, 0.75, 6.48], [9.91, 6.83, 9.05], [4.21, 2.21, 5.0], [3.99, 7.66, 8.35], [4.34, 2.42, 10.22], [9.76, 1.62, 10.02]], "Zn": [[1.23, 9.34, 8.97], [6.77, 6.56, 8.85], [7.56, 4.13, 10.43], [8.78, 9.2, 0.0], [8.04, 0.2, 8.26], [2.47, 7.52, 4.05], [0.03, 4.11, 7.64], [5.38, 0.34, 7.43], [3.19, 8.32, 0.54], [2.76, 5.26, 10.83], [5.79, 7.85, 3.92], [2.09, 0.36, 0.49], [8.56, 6.15, 2.66], [8.16, 1.74, 1.99], [3.09, 10.41, 3.46], [7.77, 2.06, 5.12], [8.28, 5.54, 6.11], [3.47, 4.43, 7.55], [8.53, 9.63, 3.29]]}}, "density": {"method": "The volume that VASP's r²SCAN+rVV10 gave after the learned potential's quench.", "known_error": "It was 4% from the measured density (root mean square) in 45 oxide glasses and dense films.", "g_per_cm3": 5.64}, "thermal_conductivity": {"method": "Calculated by the harmonic theory of Allen and Feldman, in r²SCAN+rVV10 without spin, by our plane-wave PAW DFT code. That relaxed the cell's atoms again at its volume, to 0.003 eV/Å, and found its force constants by perturbation theory, at 500 eV and Γ. They were interpolated to 4×4×4 wavevectors, with the long-ranged forces of the Born charges. A mode's diffusivity sums its couplings to the others by the heat flux, and we gave that sum's delta function a Gaussian's standard deviation of 1 meV, which is four spacings of the lower half of the modes. The modes have Bose–Einstein statistics, and the structure is frozen at every temperature. Anharmonicity, the long free paths of sound waves, any electrons' heat and a film's interfaces are left out.", "known_error": "It usually reads low, and it failed its check on films. For about 55 bulk oxide glasses at room temperature, it gave a median 0.8 of the measured value, and 0.65 to 1.1 for eight in ten. About a quarter of those were measured as diffusivities, which we multiplied by our own heat capacities. For 19 oxide and nitride films the median was 0.8 too, but that range was 0.5 to 1.6, and it predicted the changes between one laboratory's films no better than assuming none. In–Zn and In–Ga–Zn oxides read 0.45 to 0.75, and no oxide of Hf or Zr could be checked. Other temperatures are nearly unchecked, and the cold values can be much lower still, as Si₃N₄'s was at 100 K.", "at_300_k_w_per_m_k": 0.62, "along_x_y_and_z_at_300_k_w_per_m_k": [0.618, 0.66, 0.584], "by_temperature_w_per_m_k": {"100 K": 0.376, "150 K": 0.477, "200 K": 0.541, "250 K": 0.587, "300 K": 0.62, "400 K": 0.664, "500 K": 0.69, "600 K": 0.706}}, "dielectric_response": {"method": "Perturbation theory in r²SCAN+rVV10 by our DFT code, on a shifted 2×2×2 mesh, with the ions' part from the harmonic modes at Γ. One soft mode can dominate that part in a cell.", "known_error": "These weren't themselves checked against measurements. In 356 oxide cells both constants were a median 2% above those of a method in VASP, whose static constant erred by about 25% against measured oxides. That one was 1.6 to 1.8 times too high for five of nine films with much La or Zr, and only 0.4 to 0.6 of the four highest measured constants, those of Nb₂O₅, SrTa₂O₆, LaLuO₃ and a bismuth borate.", "electronic_dielectric_constant": 3.65, "static_dielectric_constant": 11.8, "mean_born_charges_e": {"Ge": 3.47, "O": -1.88, "W": 5.05, "Zn": 2.26}}, "run_times": ["r²SCAN+rVV10 relaxation, perturbation theory with a field and Allen–Feldman sums in our DFT code (99 atoms): 535 s on 16 vCPUs (AMD EPYC)."]}